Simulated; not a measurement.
{"formula": "La4RuAg", "space_group": "F-43m", "property": "relaxed structure and formation energy", "method": {"name": "r²SCAN", "program": "dft", "known_error": "On alloys and other crystals with few anions or none in our tests, it missed measured formation enthalpies by 0.05 eV per atom and volumes by 1.5% on average. Its competing phases and elements may have used any of our builds. Put on one zero, their energies agreed within 0.13 meV per atom in nine of ten, but about one magnetic run in fifty ended in another state."}, "notes": ["A learned potential took the relaxation's first steps, and DFT finished it. No distortion of lower symmetry was looked for, except any that an order of spins or orbitals brings, so the crystal may be unstable against one.", "The hull is built from a list of measured and predicted phases of these elements, in the same method. Most of those were relaxed by a learned potential and then loosely by DFT, which in a few left the potential's cell as it was.", "In our tests the cohesive energies of 22 transition metals missed by 0.4 eV per atom on average, and a compound carries its elements' errors in proportion.", "The states at the Fermi level are averaged over about 0.1 eV.", "A label such as La1 counts that element's sites, in the structure's order.", "The formation energy is relative to double hcp La, hcp Ru and fcc Ag.", "Our list of phases has no other structure of this formula, so none was compared."], "structure": {"cell": {"a": 14.079}, "sites": [["La", "16e", 0.0982, 0.0982, 0.0982], ["La", "24f", 0.3091, 0, 0], ["La", "24g", 0.5612, 0.25, 0.25], ["Ru", "16e", 0.8862, 0.8862, 0.8862], ["Ag", "16e", 0.3281, 0.3281, 0.3281]], "relaxed_in": "r²SCAN", "before_relaxation": {"source": "a calculated one from the Alexandria database", "space_group": "F-43m", "cell": {"a": 14.121}, "sites": [["La", "16e", 0.0979, 0.0979, 0.0979], ["La", "24f", 0.3093, 0, 0], ["La", "24g", 0.5607, 0.25, 0.25], ["Ru", "16e", 0.8873, 0.8873, 0.8873], ["Ag", "16e", 0.33, 0.33, 0.33]]}}, "values": {"formation_energy_eV_per_atom": -0.258, "energy_above_hull_meV_per_atom": 19, "cohesive_energy_eV_per_atom": 4.41, "band_gap_eV": 0.0, "states_at_fermi_level_per_eV_per_atom": 0.92, "unenhanced_sommerfeld_coefficient_mJ_per_K2_per_mol_of_atoms": 2.18, "density_g_per_cm3": 7.28, "volume_Å3_per_atom": 29.07, "magnetic_order": "none", "dimensions_of_bonding": 3, "is_polar": false, "nearest_neighbours_Å": {"La–Ru": 2.81, "Ag–Ag": 3.11, "La–Ag": 3.43}, "neighbours": {"La1": "3 Ru at 3.00 Å, 3 Ag at 3.55 Å and 9 La (3 at 3.56, 3 at 3.76 and 3 at 3.91 Å)", "La2": "2 Ag at 3.43 Å, 10 La (2 at 3.56, 4 at 3.72 and 4 at 3.80 Å) and 2 Ru at 3.56 Å", "La3": "2 Ru at 2.81 Å (149° apart), 2 Ag at 3.63 Å and 10 La (4 at 3.72 and 6 at 3.76 Å)", "Ru": "9 La (3 at 2.81, 3 at 3.00 and 3 at 3.56 Å)", "Ag": "3 Ag at 3.11 Å and 9 La (3 at 3.43, 3 at 3.55 and 3 at 3.63 Å) [icosahedron]"}, "lowest_mixture_of_other_formulas": [{"formula": "La4Ru", "space_group": "I4_1/amd", "share_of_atoms": 0.417, "formation_energy_eV_per_atom": -0.244, "structure_is_from": "Alexandria"}, {"formula": "La3RuAg", "space_group": "Pnma", "share_of_atoms": 0.417, "formation_energy_eV_per_atom": -0.314, "structure_is_from": "Alexandria"}, {"formula": "LaAg", "space_group": "Pnma", "share_of_atoms": 0.167, "formation_energy_eV_per_atom": -0.268, "structure_is_by_analogy": true}], "energy_above_that_mixture_meV_per_atom": 19}, "notes_on_the_results": {"notes": ["The relaxed crystal is itself among the listed phases, one from Alexandria.", "No lower state came from starting with parallel or opposed spins."]}, "run_times": {"relaxation_and_ground_state": ["The learned potential PET-MAD, first guess at the structure, which DFT may not use (24 atoms): 11 s on 4 vCPUs (AMD EPYC).", "r²SCAN single point, 3 runs (24 atoms): from 41 s (4×4×4 k-mesh, light settings) to 1.7 min (16 k-points, spin-polarised) on 4 vCPUs (Intel Xeon), summing to 3.6 min.", "r²SCAN single point, 17 runs (spin-polarised, light settings): from 16 s (24 atoms, 4×4×4 k-mesh) to 2.0 min (48 atoms, 32 k-points) on 16 vCPUs, summing to 13 min.", "r²SCAN relaxation (24 atoms, 4×4×4 k-mesh, 5 steps): 56 s on 16 vCPUs (Intel Xeon).", "r²SCAN single point with band energies (24 atoms, 4×4×4 k-mesh, bands at 32 k-points): 33 s on 16 vCPUs (AMD EPYC).", "Together these used 4.2 vCPU-hours."]}}